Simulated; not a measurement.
{"formula": "VPd9Al2", "space_group": "P4/mmm", "property": "magnetic moments under pressure", "method": {"name": "r²SCAN, from cells of slightly less and more volume with the shape and atoms relaxed, at 0 K", "program": "dft", "known_error": "In our tests of r²SCAN on three strongly magnetic metals, the net moment's fall with pressure was within 12% of the measured one in two of them, but three times too small in YFe₂, and in 29 crystals whose d ln m/d ln V was 1 or more, another meta-GGA found no magnetic order in half, and typically differed by a factor of two in the rest."}, "notes": ["The remaining notes are on the crystal's structure and ground state.", "r²SCAN can give a metal moments that are too large, or that the real one lacks, and can choose the wrong order."], "caution": "Some of these results are doubtful; see the notes after them.", "values": {"log_moment_slope_with_log_volume": 4.74, "hydrostatic_bulk_modulus_GPa": 181}, "structure": {"cell": {"a": 3.867, "c": 11.619}, "sites": [["V", "1a", 0, 0, 0], ["Pd", "1c", 0.5, 0.5, 0], ["Pd", "2e", 0, 0.5, 0.5], ["Pd", "2h", 0.5, 0.5, 0.3319], ["Pd", "4i", 0, 0.5, 0.1643], ["Al", "2g", 0, 0, 0.3384]], "relaxed_in": "r²SCAN", "starting_structure": "a calculated one, made by putting other elements into a structure from the Materials Project or the Crystallography Open Database and relaxing it with the learned potential PET-OMat"}, "ground_state": {"method": "r²SCAN", "program": "dft", "energy_above_hull_meV_per_atom": 16, "magnetic_order": "antiferromagnetic"}, "notes_on_the_results": {"notes": ["With 2% less and more volume (steps of 0.02 in ln V), and the shape and atoms relaxed, in the same magnetic order, the pressure changes by +3.85 and −3.40 GPa, which is a bulk modulus of 181 GPa. Each 1% of volume changes a by 0.32% and c by 0.36%.", "The integral of the spin density's size, which is 0.15 μB per atom, changes by −8.03% when squeezed and by +10.93% when stretched, so d ln m/d ln V is 4.74.", "Its elastic constants didn't settle whether the structure is mechanically stable, and these results are for it with its symmetry kept."]}, "run_times": {"this_property": ["r²SCAN relaxation in a fixed cell, 5 runs (24 atoms, 294 k-points, spin-polarised): from 78 s (3 steps) to 6.7 min (9 steps) on 16 vCPUs (Intel Xeon), summing to 13 min."]}}